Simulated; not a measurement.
{"material": "amorphous Ge₁₄As₈Se₇₈", "nominal_atomic_percent": {"As": 8.0, "Ge": 14.0, "Se": 78.0}, "how_its_cells_were_made": "A learned potential (a NEP) cooled 6 melts of about 100 atoms (starting temperature 1200 K) at 0.7 K/ps, under 0.3 GPa, and another, PET-MAD, annealed them. VASP, in r²SCAN+rVV10 without spin, then relaxed each glass's atoms and volume at 0 K. The melts were cooled under a load, which was chosen to bring six trial glasses near their measured densities. So fast a quench leaves more disorder than a real glass has, and the composition may really crystallise or unmix.", "cells": 6, "density": {"method": "The volume that VASP's r²SCAN+rVV10 gave after the learned potential's quench.", "known_error": "It was about 4% under the measured density in 32 chalcogenide glasses and films.", "g_per_cm3": 4.18}, "thermal_conductivity": {"method": "Calculated by the harmonic theory of Allen and Feldman, in r²SCAN+rVV10 without spin, by our plane-wave PAW DFT code. That relaxed each cell's atoms again at its volume, to 0.003 eV/Å, and found its force constants by perturbation theory, at 300 eV and Γ. They were interpolated to 4×4×4 wavevectors, with the long-ranged forces of the Born charges. Those forces are left out in cell 4, and the levels there are smeared by 0.05 eV. A mode's diffusivity sums its couplings to the others by the heat flux, and we gave that sum's delta function a Gaussian's standard deviation of 0.37 to 0.39 meV, which is four spacings of the lower half of the modes. The modes have Bose–Einstein statistics, and the structure is frozen at every temperature. Anharmonicity, the long free paths of sound waves, any electrons' heat and a film's interfaces are left out.", "known_error": "It usually reads low, and it failed its check on changes. For about 35 chalcogenide glasses and films at room temperature, it gave a median of about 0.75 of the measured value, and 0.6 to 1.15 for eight in ten. Most bulk selenides read about 0.7, as did Ge₂Sb₂Te₅, the best-measured film, while one laboratory's films and two Te-rich glasses mostly read high. It followed the changes among bulk Ge–Ga–Se glasses, but among like tellurides it did worse than assuming none. Other temperatures are unchecked, and many such glasses soften or crystallise below 600 K.", "numerical_tests": "In tests on about ten chalcogenide cells, another k-point moved the value at 300 K by up to 4%, and the recommended 500 eV by about 1% at most. Leaving out the Born charges' forces lowered it by 2 to 6%. VASP's force constants, with our own sum, gave 7% more in one cell. Twice the atoms moved GeSe₂'s by −1 ± 3%.", "cautions": ["Some of these results are doubtful; see the notes after them."], "at_300_k_w_per_m_k": 0.129, "its_standard_error_over_the_cells": 0.005, "by_cell_at_300_k_w_per_m_k": {"1": 0.113, "2": 0.139, "3": 0.123, "4": 0.148, "5": 0.127, "6": 0.123}, "thermal_diffusivity_at_300_k_mm2_per_s": 0.102, "by_temperature_w_per_m_k": {"100 K": 0.118, "150 K": 0.124, "200 K": 0.127, "250 K": 0.128, "300 K": 0.129, "400 K": 0.13, "500 K": 0.13, "600 K": 0.131}, "notes_on_the_results": {"cautions": ["In cells 1 and 2, some interpolated modes away from Γ are imaginary, and are left out.", "Cell 4: Its response to a field was very uneven, or off by over 10% by the program's estimate, so it was run again without the field."]}}, "minimum_thermal_conductivity": {"method": "Cahill and Pohl's formula, for comparison, with the speeds of sound from Voigt's averages of VASP's r²SCAN+rVV10 elastic constants. For those a learned potential proposed how the ions follow a strain.", "known_error": "It reads high. For about 35 chalcogenides, the value at 300 K was a median 1.3 times the measured one, and 1.1 to 2.1 for eight in ten. Such cells' Young's moduli average about 14% under the measured ones, so the speeds are probably a little low.", "longitudinal_and_transverse_speeds_km_per_s": [2.04, 1.09], "at_300_k_w_per_m_k": 0.24, "at_high_temperature_w_per_m_k": 0.24}, "thermodynamics": {"method": "Our harmonic sums over the same r²SCAN+rVV10 modes of our DFT code, at constant volume.", "known_error": "They weren't checked against measurements. They leave out anharmonicity, expansion, the glass transition and the configurational entropy.", "heat_capacity_j_per_g_k": {"100 K": 0.221, "150 K": 0.264, "200 K": 0.285, "250 K": 0.297, "300 K": 0.304, "400 K": 0.311, "500 K": 0.314, "600 K": 0.316}, "vibrational_entropy_at_300_k_j_per_k_and_mole_of_atoms": 41.9, "zero_point_energy_mev_per_atom": 26.8}, "vibrations": {"method": "Our sums over the same harmonic r²SCAN+rVV10 modes and Allen–Feldman diffusivities of our DFT code, with the cells pooled. A participation ratio is 1 where all atoms share a mode's energy equally.", "known_error": "They weren't checked against measurements. In four cells of various glasses, VASP's wavenumbers agreed within about 5 cm⁻¹ (root mean square). So small a cell describes the lowest band poorly, and overstates a localised mode's participation ratio.", "columns": ["per cent of the modes", "their mean diffusivity in mm²/s", "per cent of the conductivity at 300 K", "their mean participation ratio at Γ", "per cent of the infrared intensity at Γ, by the Born charges of cells 1, 2, 3, 5 and 6"], "by_wavenumber_per_cm": {"0 to 20": [3.6, 0.4, 14.9, 0.42, 0.1], "20 to 40": [9.8, 0.251, 25.5, 0.47, 0.5], "40 to 60": [10.5, 0.184, 19.9, 0.46, 1.0], "60 to 80": [10.1, 0.132, 13.7, 0.44, 2.1], "80 to 100": [9.5, 0.096, 9.3, 0.39, 2.7], "100 to 120": [8.7, 0.07, 6.2, 0.36, 2.4], "120 to 140": [6.5, 0.046, 3.1, 0.26, 2.2], "140 to 160": [2.0, 0.025, 0.5, 0.11, 3.1], "160 to 180": [0.2, 0.012, 0.0, 0.12, 0.6], "180 to 200": [3.4, 0.007, 0.2, 0.07, 2.4], "200 to 220": [3.3, 0.01, 0.3, 0.08, 7.2], "220 to 240": [6.4, 0.018, 1.1, 0.11, 16.1], "240 to 260": [7.9, 0.025, 1.8, 0.16, 24.7], "260 to 280": [9.8, 0.025, 2.2, 0.18, 16.1], "280 to 300": [5.7, 0.019, 0.9, 0.11, 12.7], "300 to 320": [2.3, 0.011, 0.2, 0.07, 5.9], "320 to 340": [0.1, 0.004, 0.0, 0.03, 0.1]}}, "dielectric_response": {"method": "Perturbation theory in r²SCAN+rVV10 by our DFT code, on one shifted k-point, with the ions' part from the harmonic modes at Γ. One soft mode can dominate that part in a cell, so these are medians over cells 1, 2, 3, 5 and 6.", "known_error": "These weren't checked against measurements, and defect levels in a quenched cell's gap can inflate them. In 99 chalcogenide cells the electronic constant was a median 6% above that of a method in VASP, and the static one 9%. In cell 2, the program warned that the k-points may be too few for this response.", "electronic_dielectric_constant": 6.62, "static_dielectric_constant": 8.37, "mean_born_charges_e": {"As": 1.6, "Ge": 2.29, "Se": -0.58}}, "run_times": ["r²SCAN+rVV10 relaxation, perturbation theory with a field and Allen–Feldman sums in our DFT code, 6 runs (100 atoms): 743 to 1,252 s each on 16 vCPUs (AMD EPYC).", "r²SCAN+rVV10 relaxation, perturbation theory and Allen–Feldman sums in our DFT code (100 atoms): 972 s on 16 vCPUs (AMD EPYC)."]}